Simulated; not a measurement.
{"formula": "Na4ThW4O16", "space_group": "I4_1/a", "property": "elastic stiffness", "method": {"name": "r²SCAN, from the stresses under strains of about 1% with the atoms relaxed, at 0 K", "program": "dft", "known_error": "In our tests of r²SCAN on semiconductors and insulators without moments, the bulk modulus was typically 6% from the measured one (167 crystals), and the shear modulus 4%, mostly too high (57)."}, "notes": ["The constants are the independent ones, in Voigt's notation, with x along a and y in the plane of a and b.", "The first three moduli are a polycrystal's, as Hill's means of Reuss's and Voigt's bounds, and they give the sound speeds and the Debye temperature. The hydrostatic bulk modulus is a single crystal's, in the limit of zero pressure. The minimum conductivity is Cahill's estimate of what vibrations alone would carry in the same solid fully disordered, at high temperature, and isn't the crystal's.", "An elastically stable crystal can still have unstable vibrations.", "The values leave out spin–orbit coupling.", "The remaining notes are on the crystal's structure and ground state.", "In a wide-gap oxide of Ti, V, Nb, Ta, Mo or W, the gap in r²SCAN is typically 0 to 15% below the measured edge of absorption, by our tests."], "values": {"bulk_modulus_GPa": 45.6, "shear_modulus_GPa": 18.9, "young_modulus_GPa": 49.9, "poisson_ratio": 0.32, "elastically_stable": true, "elastic_constants_GPa": {"C11": 71.5, "C12": 29.2, "C13": 34.9, "C33": 68.9, "C44": 20.8, "C66": 17.3, "C16": -5.0}, "density_g_per_cm3": 5.62, "hydrostatic_bulk_modulus_GPa": 45.6, "bulk_modulus_bounds_GPa": [45.6, 45.6], "shear_modulus_bounds_GPa": [18.5, 19.3], "universal_anisotropy_index": 0.21, "bulk_over_shear_modulus": 2.41, "young_moduli_along_x_y_z_GPa": [49.2, 49.2, 44.7], "linear_compressibilities_along_x_y_z_per_TPa": [7.55, 7.55, 6.86], "longitudinal_sound_speed_km_per_s": 3.55, "transverse_sound_speed_km_per_s": 1.84, "mean_sound_speed_km_per_s": 2.05, "debye_temperature_K": 245, "minimum_lattice_thermal_conductivity_W_per_m_K": 0.64}, "structure": {"origin_choice": 2, "cell": {"a": 11.504, "c": 11.752}, "sites": [["Na", "16f", 0.1199, 0.0317, 0.3447], ["Th", "4a", 0, 0.25, 0.125], ["W", "16f", 0.0913, 0.0677, 0.8675], ["O", "16f", 0.0402, 0.4099, 0.7964], ["O", "16f", 0.0604, 0.3634, 0.2875], ["O", "16f", 0.0867, 0.4281, 0.0585], ["O", "16f", 0.1815, 0.4556, 0.4816]], "relaxed_in": "r²SCAN", "starting_structure": "a measured one from the Crystallography Open Database"}, "ground_state": {"method": "r²SCAN", "program": "dft", "energy_above_hull_meV_per_atom": 0, "magnetic_order": "none"}, "run_times": {"this_property": ["r²SCAN relaxation in a fixed cell for the elastic constants, 5 runs (50 atoms, 3×3×3 k-mesh): from 30 s (4 steps) to 98 s (5 steps) on 16 vCPUs (Intel Xeon), summing to 5.2 min."]}}